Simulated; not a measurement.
{"formula": "CeCu2Si2", "space_group": "I4/mmm", "property": "the elastic constants, and the bulk, shear and Young's moduli", "method": {"name": "small strains, starting from the crystal as relaxed in revPBE", "program": "our DFT code", "run_in": "revPBE", "as_run": ["Our DFT code strained the relaxed crystal, in revPBE."], "in_general": "The cell is strained slightly along each independent direction, its atoms are relaxed, and the elastic constants are read from the stresses, in the ground state's own method and magnetic order. The moduli are Hill's means for a dense polycrystal at 0 K. They say how a perfect crystal gives at first, and nothing of when it yields or breaks. Our DFT code, VASP or ABINIT gives the forces and stresses, and our own scripts fit the constants to them. Outside our DFT code they also relax the atoms, and they correct VASP's stress for its cutoff."}, "notes": ["Our DFT code strained the relaxed crystal, in revPBE."], "values": {"bulk_modulus_in_GPa": 107, "shear_modulus_in_GPa": 72, "Young's_modulus_in_GPa": 176}, "structure": {"cell": {"a": 4.105, "c": 9.914}, "sites": [["Ce", "2a", 0, 0, 0], ["Cu", "4d", 0, 0.5, 0.25], ["Si", "4e", 0, 0, 0.3799]], "relaxed_in": "revPBE", "starting_structure": "a measured one from the Crystallography Open Database"}, "notes_on_the_results": {"notes": ["Elastic constants in GPa (atoms relaxed under strains of about 2%, x along a and y in the plane of a and b): C₁₁ = 198, C₁₂ = 45.4, C₁₃ = 74.6, C₃₃ = 179, C₄₄ = 89.0, C₆₆ = 63.3.", "A polycrystal, by Hill's mean: bulk modulus 107 GPa, shear modulus 71.9 GPa, Young's modulus 176 GPa, Poisson's ratio 0.23."]}, "run_times": {"this_calculation": ["Our DFT code, revPBE relaxation in a fixed cell for the elastic constants, 5 runs (10 atoms, 2,023 k-points, spin-polarised): from 89 s (3 steps) to 7.7 min (5 steps) on 16 vCPUs, summing to 20 min."]}}